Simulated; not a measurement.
{"formula": "C10H13O11Pr", "space_group": "P-1", "property": "electric field gradients and quadrupole couplings", "method": {"name": "r²SCAN+rVV10", "program": "our DFT code", "known_error": "In our tests on 74 crystals, 83 quadrupole couplings of various elements lay typically 10% from the measured ones, and within 25% four times in five, though small ones can be far off."}, "notes": ["The gradients are for atoms at rest. Vzz is the tensor's principal value of largest size. A coupling is the size of eQVzz/h, for the isotope's tabulated quadrupole moment Q (Stone, IAEA, INDC(NDS)-0833, 2021). A site's number counts its element's sites in the structure's order.", "Our tests had no ²H. Where water or a CH₃, NH₃ or NH₄ group turns, a measured coupling is an average, and can be far smaller.", "Any hyperfine field from the 4f moments of Pr is left out.", "The remaining notes are on the crystal's structure and ground state.", "Pr is calculated as trivalent, with its 4f electrons held in the core, so their moment and levels are left out. Its PAW file is pslibrary's, regenerated with an added f projector that was set by agreement with VASP.", "Pr's filled 4f level can really lie above the anions' bands, and narrow the gap greatly.", "The gap in r²SCAN+rVV10 is usually too narrow, unless a real 4f level lies inside it."], "caution": "Some of these results are doubtful; see the notes after them.", "values": {"sites": {"Pr": {"Vzz_1e21_V_per_m2": null}, "H1": {"Vzz_1e21_V_per_m2": 3.9, "asymmetry": 0.11, "isotope": "2H", "quadrupole_coupling_size_MHz": 0.269, "highest_NQR_line_MHz": 0.209}, "H2": {"Vzz_1e21_V_per_m2": 3.1, "asymmetry": 0.13, "isotope": "2H", "quadrupole_coupling_size_MHz": 0.214, "highest_NQR_line_MHz": 0.168}, "H3": {"Vzz_1e21_V_per_m2": 3.84, "asymmetry": 0.09, "isotope": "2H", "quadrupole_coupling_size_MHz": 0.266, "highest_NQR_line_MHz": 0.205}, "H4": {"Vzz_1e21_V_per_m2": 3.42, "asymmetry": 0.14, "isotope": "2H", "quadrupole_coupling_size_MHz": 0.236, "highest_NQR_line_MHz": 0.186}, "H5": {"Vzz_1e21_V_per_m2": 3.42, "asymmetry": 0.13, "isotope": "2H", "quadrupole_coupling_size_MHz": 0.236, "highest_NQR_line_MHz": 0.185}, "H6": {"Vzz_1e21_V_per_m2": 3.59, "asymmetry": 0.12, "isotope": "2H", "quadrupole_coupling_size_MHz": 0.248, "highest_NQR_line_MHz": 0.194}, "H7": {"Vzz_1e21_V_per_m2": 2.86, "asymmetry": 0.05, "isotope": "2H", "quadrupole_coupling_size_MHz": 0.197, "highest_NQR_line_MHz": 0.151}, "H8": {"Vzz_1e21_V_per_m2": 2.71, "asymmetry": 0.07, "isotope": "2H", "quadrupole_coupling_size_MHz": 0.187, "highest_NQR_line_MHz": 0.144}, "H9": {"Vzz_1e21_V_per_m2": 3.3, "asymmetry": 0.13, "isotope": "2H", "quadrupole_coupling_size_MHz": 0.228, "highest_NQR_line_MHz": 0.179}, "H10": {"Vzz_1e21_V_per_m2": 2.6, "asymmetry": 0.07, "isotope": "2H", "quadrupole_coupling_size_MHz": 0.179, "highest_NQR_line_MHz": 0.138}, "H11": {"Vzz_1e21_V_per_m2": 2.86, "asymmetry": 0.1, "isotope": "2H", "quadrupole_coupling_size_MHz": 0.198, "highest_NQR_line_MHz": 0.153}, "H12": {"Vzz_1e21_V_per_m2": 3.14, "asymmetry": 0.14, "isotope": "2H", "quadrupole_coupling_size_MHz": 0.217, "highest_NQR_line_MHz": 0.171}, "H13": {"Vzz_1e21_V_per_m2": 2.92, "asymmetry": 0.05, "isotope": "2H", "quadrupole_coupling_size_MHz": 0.202, "highest_NQR_line_MHz": 0.154}, "C1": {"Vzz_1e21_V_per_m2": 4.05, "asymmetry": 0.35}, "C2": {"Vzz_1e21_V_per_m2": 4.36, "asymmetry": 0.24}, "C3": {"Vzz_1e21_V_per_m2": 3.76, "asymmetry": 0.43}, "C4": {"Vzz_1e21_V_per_m2": 3.53, "asymmetry": 0.08}, "C5": {"Vzz_1e21_V_per_m2": 3.81, "asymmetry": 0.34}, "C6": {"Vzz_1e21_V_per_m2": 1.68, "asymmetry": 0.63}, "C7": {"Vzz_1e21_V_per_m2": 1.99, "asymmetry": 0.3}, "C8": {"Vzz_1e21_V_per_m2": 1.4, "asymmetry": 0.84}, "C9": {"Vzz_1e21_V_per_m2": -3.57, "asymmetry": 0.1}, "C10": {"Vzz_1e21_V_per_m2": 3.57, "asymmetry": 0.0}, "O1": {"Vzz_1e21_V_per_m2": -13.3, "asymmetry": 0.79, "Vzz_axis": "at 85° to the line to its nearest atom, an H", "isotope": "17O", "quadrupole_coupling_size_MHz": 8.23, "highest_NQR_line_MHz": 2.25}, "O2": {"Vzz_1e21_V_per_m2": -12.4, "asymmetry": 0.45, "Vzz_axis": "at 86° to its shortest bond (to C)", "isotope": "17O", "quadrupole_coupling_size_MHz": 7.65, "highest_NQR_line_MHz": 2.21}, "O3": {"Vzz_1e21_V_per_m2": -13.0, "asymmetry": 0.83, "Vzz_axis": "at 89° to the line to its nearest atom, an H", "isotope": "17O", "quadrupole_coupling_size_MHz": 8.02, "highest_NQR_line_MHz": 2.18}, "O4": {"Vzz_1e21_V_per_m2": -11.2, "asymmetry": 0.73, "Vzz_axis": "at 90° to its shortest bond (to C)", "isotope": "17O", "quadrupole_coupling_size_MHz": 6.93, "highest_NQR_line_MHz": 1.92}, "O5": {"Vzz_1e21_V_per_m2": -13.5, "asymmetry": 0.8, "Vzz_axis": "at 89° to the line to its nearest atom, an H", "isotope": "17O", "quadrupole_coupling_size_MHz": 8.38, "highest_NQR_line_MHz": 2.29}, "O6": {"Vzz_1e21_V_per_m2": -11.2, "asymmetry": 0.66, "Vzz_axis": "at 88° to its shortest bond (to C)", "isotope": "17O", "quadrupole_coupling_size_MHz": 6.96, "highest_NQR_line_MHz": 1.95}, "O7": {"Vzz_1e21_V_per_m2": -11.3, "asymmetry": 0.78, "Vzz_axis": "at 87° to its shortest bond (to C)", "isotope": "17O", "quadrupole_coupling_size_MHz": 6.99, "highest_NQR_line_MHz": 1.92}, "O8": {"Vzz_1e21_V_per_m2": -12.9, "asymmetry": 0.77, "Vzz_axis": "at 87° to the line to its nearest atom, an H", "isotope": "17O", "quadrupole_coupling_size_MHz": 7.99, "highest_NQR_line_MHz": 2.19}, "O9": {"Vzz_1e21_V_per_m2": -11.3, "asymmetry": 0.77, "Vzz_axis": "at 88° to its shortest bond (to C)", "isotope": "17O", "quadrupole_coupling_size_MHz": 6.98, "highest_NQR_line_MHz": 1.92}, "O10": {"Vzz_1e21_V_per_m2": 17.5, "asymmetry": 0.58, "Vzz_axis": "at 30° to its shortest bond (to C)", "isotope": "17O", "quadrupole_coupling_size_MHz": 10.8, "highest_NQR_line_MHz": 3.07}, "O11": {"Vzz_1e21_V_per_m2": -11.0, "asymmetry": 0.84, "Vzz_axis": "at 90° to its shortest bond (to C)", "isotope": "17O", "quadrupole_coupling_size_MHz": 6.79, "highest_NQR_line_MHz": 1.84}}}, "structure": {"cell": {"a": 8.915, "b": 8.886, "c": 9.7, "alpha": 73.31, "beta": 68.99, "gamma": 68.52}, "sites": [["Pr", "2i", 0.2239, 0.0392, 0.0319], ["H", "2i", 0.0424, 0.8833, 0.3457], ["H", "2i", 0.0601, 0.3693, 0.2705], ["H", "2i", 0.0506, 0.4673, 0.8], ["H", "2i", 0.0709, 0.5838, 0.3631], ["H", "2i", 0.0947, 0.0331, 0.7342], ["H", "2i", 0.1102, 0.5864, 0.5077], ["H", "2i", 0.2509, 0.1333, 0.4961], ["H", "2i", 0.2811, 0.5249, 0.0952], ["H", "2i", 0.2762, 0.7121, 0.2732], ["H", "2i", 0.2892, 0.4763, 0.9273], ["H", "2i", 0.2996, 0.5936, 0.7053], ["H", "2i", 0.4535, 0.7528, 0.1969], ["H", "2i", 0.4211, 0.6609, 0.4351], ["C", "2i", 0.1108, 0.7087, 0.9832], ["C", "2i", 0.2769, 0.5756, 0.9794], ["C", "2i", 0.3288, 0.1952, 0.714], ["C", "2i", 0.3476, 0.195, 0.4523], ["C", "2i", 0.3621, 0.1718, 0.2002], ["C", "2i", 0.4038, 0.2348, 0.5504], ["C", "2i", 0.3978, 0.6531, 0.6632], ["C", "2i", 0.4165, 0.2299, 0.2985], ["C", "2i", 0.4588, 0.6886, 0.7603], ["C", "2i", 0.4672, 0.6913, 0.5095], ["O", "2i", -0.0025, 1.0171, 0.7218], ["O", "2i", 0.016, 0.3285, 0.0066], ["O", "2i", 0.0198, 0.523, 0.7076], ["O", "2i", 0.1046, 0.854, 0.9791], ["O", "2i", 0.1183, 0.6398, 0.4032], ["O", "2i", 0.2072, 0.1922, 0.2258], ["O", "2i", 0.2331, 0.1034, 0.7636], ["O", "2i", 0.339, 0.7785, 0.1893], ["O", "2i", 0.3596, 0.2492, 0.8055], ["O", "2i", 0.413, 0.644, 0.9107], ["O", "2i", 0.4693, 0.0958, 0.0971]], "relaxed_in": "r²SCAN+rVV10", "starting_structure": "a measured one from the Crystallography Open Database"}, "ground_state": {"method": "r²SCAN+rVV10", "program": "our DFT code", "energy_above_hull_meV_per_atom": 122, "magnetic_order_without_4f_moments": "none"}, "notes_on_the_results": {"notes": ["In 10²¹ V/m², Vzz comes out as −8.09 (asymmetry 0.66) at Pr. That isn't given as a value, since the 4f electrons are frozen as a round shell, which leaves out their own gradient.", "By Löwdin's projections, O1's p orbital along the axis of Vzz holds 1.92 electrons, and the two across it 1.57 each on average; O10's p orbital along the axis of Vzz holds 1.25 electrons, and the two across it 1.72 each on average; O5's p orbital along the axis of Vzz holds 1.94 electrons, and the two across it 1.57 each on average. These counts move charge from anions to cations, so they compare only between sites with like neighbours, and to about 0.03 electron. In our tests such counts followed large changes of a gradient, but not always those of about 10%.", "Where the asymmetry is near 1, Vzz's sign and axis say little."]}, "run_times": {"this_property": ["Our DFT code, r²SCAN+rVV10 single point with electric field gradients (70 atoms, 80 k-points): 47 s on 16 vCPUs (AMD EPYC).", "Our DFT code, r²SCAN+rVV10 single point (70 atoms, 80 k-points): 76 s on 16 vCPUs (AMD EPYC).", "Together these used 33 vCPU-minutes."]}}